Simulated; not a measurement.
{"formula": "Cu2ZnGeSe4", "space_group": "I-42m", "property": "a calculation that gave no result", "of": "the paramagnet's gap, local moments and mass enhancement, from its d electrons' repulsion", "method": {"name": "DFT+DMFT, starting from the crystal as relaxed in r²SCAN", "program": "Quantum ESPRESSO 7.5", "settings": {"double_counting": "fixed", "kelvin": 600, "anion_u": true}, "in_general": "Dynamical mean-field theory solves open d shells' density–density repulsion by quantum Monte Carlo, without magnetic order, spin–orbit coupling or correlations between atoms. It starts from DFT, with a fixed U lowering anions' p levels. U is from linear response (±0.5 eV), and J 70% of the atom's. Gaps are mostly within 1 eV of measurement (Fe₂O₃'s is nearly doubled), γ within about threefold. Some Mott insulators stay metallic. Its bands are r²SCAN's, or PBEsol's if that loop fails, lets a d count run away or loses a high spin. In our tests its gaps on r²SCAN's and PBEsol's bands differed by up to about 0.8 eV, either way. On r²SCAN's its γ was lower in 9 of 10 metals, typically by 15%, and so further below measurement in 8. On r²SCAN's bands over a third of the high-spin oxides of Mn, Fe and Co didn't settle, and so got no values. On PBEsol's, the fluoride MnF₂'s gap is 2 to 4 eV too narrow. Quantum ESPRESSO gives the bands and U. TRIQS gives the orbitals and lattice sums, and w2dynamics the Monte Carlo, which TRIQS repeats. Our own scripts run the loop, fit the self-energy, and derive gaps, masses and γ."}, "notes": ["Its times may leave out other runs that it had begun."], "structure": {"cell": {"a": 5.58, "c": 11.187}, "sites": [["Cu", "4d", 0, 0.5, 0.25], ["Zn", "2a", 0, 0, 0], ["Ge", "2b", 0, 0, 0.5], ["Se", "8i", 0.2451, 0.2451, 0.3709]], "relaxed_in": "r²SCAN", "starting_structure": "a calculated one from the Materials Project"}, "notes_on_the_results": {"notes": ["In PBEsol without spin, the d shell of Cu has under 0.15 states in the nearest 1.5 eV of the filled bands or of the empty ones. That is this method's cut-off, so it finds no open shell to correlate."]}, "run_times": {"this_calculation": ["Quantum ESPRESSO, PBEsol ground state with its orbital projections (8 atoms): 21 s on 16 vCPUs (AMD EPYC)."]}}